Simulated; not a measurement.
{"formula": "SrV2O6", "space_group": "C2/m", "property": "lattice thermal conductivity", "of": {"temperature_K": 300}, "method": {"name": "harmonic phonons by finite displacements in r²SCAN", "program": "Our DFT code for the forces and phonopy 4.13 for the interpolation, with our own scripts for the force constants and sums", "known_error": "In our tests of r²SCAN, 11 of 136 crystals with a measured structure had an imaginary mode, and in 7 crystals whose lowest mode was at 20i to 73i cm⁻¹, VASP's lay within 9 cm⁻¹ of it."}, "notes": ["Wavevectors q are in the reciprocal axes of the conventional cell.", "The remaining notes are on the crystal's structure and ground state.", "In our tests on thirteen oxides of pentavalent V, the gap in r²SCAN was from 13% narrower than the measured one to 30% wider, and more often wider."], "structure": {"cell": {"a": 10.538, "b": 3.704, "c": 7.284, "beta": 103.29}, "sites": [["Sr", "2a", 0, 0, 0], ["V", "4i", 0.2357, 0, 0.6637], ["O", "4i", 0.0947, 0, 0.717], ["O", "4i", 0.2465, 0, 0.3983], ["O", "4i", 0.3529, 0, 0.8632]], "relaxed_in": "r²SCAN", "starting_structure": "a calculated one from the Open Quantum Materials Database"}, "values": {"conductivity_W_per_m_K": null}, "ground_state": {"method": "r²SCAN", "program": "our DFT code", "energy_above_hull_meV_per_atom": 18, "magnetic_order": "none"}, "notes_on_the_results": {"notes": ["No conductivity was calculated, since the Boltzmann equation needs every phonon to be real.", "There are imaginary modes at 1 of the 6 wavevectors that were calculated. The lowest calculated mode is 17i cm⁻¹ at q = (1/2, 1/2, 0). It has 62% of its kinetic energy on Sr and 36% on O. Sr moves furthest. So the crystal would probably distort at 0 K, unless zero-point motion prevents it. Heat can make such a structure stable, which harmonic phonons can't show. The interpolation between the waves goes down to 28i cm⁻¹, which may be its own error.", "The remaining notes are on the crystal's structure and ground state.", "The crystal lies 18 meV per atom above another structure of this formula, a measured one (COD 1540209) in space group Pnma."]}, "run_times": {"this_property": ["Our DFT code, r²SCAN single point, 41 runs: from 20 s (9 atoms, 128 k-points) to 2.6 min (18 atoms, 64 k-points) on 4 vCPUs (Intel Xeon), summing to 34 min.", "Our DFT code, r²SCAN single point, 40 runs (18 atoms, 64 k-points): 5 to 28 s each on 16 vCPUs, summing to 11 min.", "Our DFT code, r²SCAN DFPT permittivity and Born charges with their ground state (9 atoms, 72 k-points, further k-points of its own for the field's response): 8 s on 16 vCPUs (Intel Xeon).", "phonopy, phonon spectrum and thermal properties from given force constants (9 atoms): 5 s on 4 vCPUs (AMD EPYC).", "phonopy, phonon density of states from given force constants (9 atoms): 3 s on 4 vCPUs (AMD EPYC).", "Together these used 5.1 vCPU-hours."]}}